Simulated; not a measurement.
{"formula": "CrCl3", "space_group": "R-3", "property": "refractive index and optical absorption", "method": {"name": "r²SCAN+U+rVV10 by independent particles, moved to HSE06's gap, without excitons, local fields, phonons or spin–orbit coupling", "program": "dft", "known_error": "We have no test on magnets, and in our tests on 54 other crystals with direct gaps over 1.2 eV, it missed the refractive index measured below the gap by 3% on average."}, "notes": ["In a magnet one shift for all transitions is crude, and those within an ion's own shell, which colour many such crystals, are missing. Local fields would lower the index and the absorption most for light polarised perpendicular to its layers. In our tests on four layered semiconductors, that index less the one within the layers was 0.2 to 0.6 too high, so a large birefringence may be half the real one, and a small one many times too small or of the wrong sign.", "The onsets share the error of HSE06's gap. In our tests on 44 magnetic insulators of 3d metals, HSE06 missed the measured gap, mostly an edge of absorption, by 0.7 eV on average, and was usually too wide.", "Coordinates of k are in the reciprocal axes of the conventional cell.", "The remaining notes are on the crystal's structure and ground state.", "In our tests on five chlorides and bromides, the gap in r²SCAN with a U was up to 1.5 eV too narrow.", "r²SCAN+U+rVV10 can choose the wrong magnetic order, or give one to a crystal that really has none."], "caution": "The crystal's structure or ground state is in some doubt; see the notes after the results.", "values": {"refractive_index_at_long_wavelengths": 1.99, "electronic_permittivity": 3.98, "refractive_index_at_589_nm": 2.06, "refractive_index_at_589_nm_by_polarisation": {"across c": 2.09, "along c": 2.0}, "birefringence_at_long_wavelengths": 0.076, "birefringence_at_589_nm": 0.089, "abbe_number": 20, "onset_of_direct_absorption_at_1_per_μm_eV": 3.95, "onset_above_band_gap_eV": 0.07, "onset_of_direct_absorption_at_10_per_μm_eV": 4.1, "direct_absorption_at_589_nm_per_μm": 0, "efficiency_of_an_ideal_solar_cell_0.5_μm_thick_by_direct_absorption_percent": 0.0}, "measured": ["Measured on CrCl3 (phase not stated): refractive index 2 (at 589 nm).", "Measured on CrCl3 (phase not stated): refractive index 1.64 (at 589 nm).", "Measured on CrCl3 (C2/m): refractive index 2 (at 589 nm, only one index listed)."], "structure": {"cell": {"a": 5.973, "c": 17.251}, "sites": [["Cr", "6c", 0, 0, 0.1665], ["Cl", "18f", 0.0007, 0.3532, 0.4226]], "relaxed_in": "r²SCAN+U+rVV10 (U = 1 eV on Cr)", "starting_structure": "a calculated one from the Materials Project"}, "ground_state": {"method": "r²SCAN+U+rVV10", "program": "dft", "energy_above_hull_meV_per_atom": 0, "magnetic_order": "ferromagnetic", "kind_of_order_is_decided_in_this_method": false}, "notes_on_the_results": {"notes": ["Every transition is moved up by 1.24 eV, which makes the least direct gap 3.93 eV, as in HSE06. The band gap in HSE06 is 3.88 eV, and without phonons nothing is absorbed between the two.", "The transition across r²SCAN+U+rVV10's least direct gap, at a point near k = (0.35, 0.13, 0.97), is weak: its Kane energy 2|p|²/m is 0.02 eV, as a mean over polarisations (0.03 across c and 0.01 along c). The first transition at that point whose mean Kane energy is 1 eV or more lies 1.58 eV higher.", "The polarisations' onsets lie close together: their spread, from where one reaches 1 per μm to where all do, is 0.03 eV.", "Up to 11 eV, the mean ε₂, smoothed, has peaks of 5.1 at 5.7 eV, 5.3 at 6.3 eV and 3.8 at 7.3 eV.", "The remaining notes are on the crystal's structure and ground state.", "The magnetic order is undecided, since the lowest states are too close to rank with confidence.", "The gap depends on the order: in r²SCAN+U+rVV10 and on the same k-points, another state, with opposed spins and no net moment, has a gap that is 0.15 eV wider."]}, "run_times": {"this_property": ["HSE06 single point with band energies (8 atoms, 50 k-points, bands at 4 k-points, spin-polarised): 22 s on 16 vCPUs (AMD EPYC).", "r²SCAN+U+rVV10 single point with independent-particle optics, 2 runs (8 atoms, 392 k-points, spin-polarised): 23 s (1 k-point for the optics, 26 empty bands) and 3.8 min (44 empty bands) on 16 vCPUs (AMD EPYC).", "Together these used 73 vCPU-minutes."]}}